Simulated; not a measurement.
{"formula": "Ac2H4Se", "space_group": "R-3m", "property": "Bader charges", "method": {"name": "r²SCAN, with Bader's analysis of the density", "program": "our DFT code", "known_error": "In our tests on over 100 crystals, our DFT code's and VASP's mean charges of an element differed by 0.01 e in the median, and by about 0.3 e at most, in perchlorates, where our DFT code's match a calculation with all the electrons."}, "notes": ["A Bader charge is not an oxidation state: in a salt it's usually smaller, and in an alloy it also counts how the atoms share the space.", "Our own script averages the atoms' charges, and gives any maximum of the density on a bond between two like atoms of a non-metal or metalloid to those atoms.", "The values leave out spin–orbit coupling.", "The remaining notes are on the crystal's structure and ground state.", "The gap in r²SCAN is typically 20 to 30% too narrow, by our tests."], "structure": {"cell": {"a": 4.235, "c": 23.565}, "sites": [["Ac", "6c", 0, 0, 0.2435], ["H", "6c", 0, 0, 0.1362], ["H", "6c", 0, 0, 0.4326], ["Se", "3a", 0, 0, 0]], "relaxed_in": "r²SCAN", "starting_structure": "a calculated one from the Alexandria database"}, "values": {"mean_charges_e": {"Ac": 2.03, "H": -0.68, "Se": -1.33}, "mean_basin_volumes_Å3": {"Ac": 23.9, "H": 10.3, "Se": 33.1}}, "ground_state": {"method": "r²SCAN", "program": "our DFT code", "energy_above_hull_meV_per_atom": 0, "magnetic_order": "none"}, "run_times": {"this_property": ["Our DFT code, r²SCAN single point with Bader charges (7 atoms, 392 k-points): 17 s on 4 vCPUs (Intel Xeon)."]}}